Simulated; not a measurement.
{"formula": "Te6O11Cl2", "space_group": "Cmcm", "property": "orbital make-up of the electronic states", "method": {"name": "r²SCAN+rVV10, with Löwdin's projections of the states", "program": "our DFT code", "known_error": "In our tests on 61 crystals, our DFT code and VASP agreed within 0.05 eV on a centre and 1 point on a share nine times in ten, but another choice of orbitals often changes a share by 10 to 60% of itself, and typically moves a centre by 0.1 eV, or by 0.3 for an early metal's d and 0.7 for a metal's p."}, "notes": ["Our DFT code projects the states on free atoms' orbitals, made orthogonal by Löwdin's method, and our own script averages over energy, so counts and shares are approximate.", "A shell's centre is the mean energy of the middle 80% of its filled states, over all its element's atoms, and its marks are the means around their 10% and 90% points. Its count includes its share of the bonds, so a formally empty shell has one too.", "What a shell has below the lowest energy that is counted, as in the 2s bands of N, O and F, is left out, so its count can be short.", "Energies are from the valence-band top, and states are counted down to −12 eV, or −17 for Te 5s. A shell may have gaps between its marks, so its centre is a mean and needn't be a level. Weight in a distant band can pull a mark far out, and the centre too.", "The shares of the highest filled and the lowest empty state are means over any states that are degenerate with them. Those within 0.3 eV can differ, since a flatter band nearby can outweigh that state.", "The rest of the states lies in shells that aren't named, such as most elements' outer s, or in no orbital, as between the atoms.", "These states are calculated without spin–orbit coupling, which would split Te 5p.", "The remaining notes are on the crystal's structure and ground state.", "The gap in r²SCAN+rVV10 is typically 20 to 30% too narrow, by our tests.", "With spin–orbit coupling a gap in r²SCAN+rVV10 is usually too narrow, so it needn't be nearer the real one than the gap without."], "caution": "The crystal's structure or ground state is in some doubt; see the notes after the results.", "structure": {"cell": {"a": 11.728, "b": 6.833, "c": 15.199}, "sites": [["Te", "8f", 0, 0.0804, 0.139], ["Te", "16h", 0.1573, 0.3679, 0.5882], ["Cl", "8g", 0.1649, 0.3038, 0.25], ["O", "4c", 0, 0.9371, 0.25], ["O", "8f", 0, 0.4214, 0.6152], ["O", "16h", 0.1203, 0.0765, 0.5936], ["O", "16h", 0.1517, 0.3351, 0.0366]], "relaxed_in": "r²SCAN+rVV10", "starting_structure": "a measured one from the Crystallography Open Database"}, "values": {"filled_shells": {"Te 5s": {"electrons_per_atom": 1.5, "centre_eV": -8.25, "lower_mark_eV": -11.8, "upper_mark_eV": -0.8}, "Te 5p": {"electrons_per_atom": 1.8, "centre_eV": -4.51, "lower_mark_eV": -7.0, "upper_mark_eV": -1.2}, "Cl 3p": {"electrons_per_atom": 5.6, "centre_eV": -1.16, "lower_mark_eV": -3.1, "upper_mark_eV": -0.3}, "O 2p": {"electrons_per_atom": 5.0, "centre_eV": -3.02, "lower_mark_eV": -7.2, "upper_mark_eV": -1.0}}, "shares_within_0.3_eV_of_the_valence_band_top_percent": {"O 2p": 38, "Cl 3p": 37, "Te 5s": 14, "Te 5p": 9, "the rest": 2}, "shares_within_0.3_eV_of_the_conduction_band_bottom_percent": {"Te 5p": 70, "O 2p": 8, "Cl 3p": 3, "Te 5s": 1, "the rest": 18}, "shares_of_the_highest_filled_state_percent": {"Cl 3p": 41, "O 2p": 30, "Te 5s": 17, "Te 5p": 9, "the rest": 2}, "shares_of_the_lowest_empty_state_percent": {"Te 5p": 65, "O 2p": 9, "Te 5s": 2, "Cl 3p": 2, "the rest": 22}}, "ground_state": {"method": "r²SCAN+rVV10", "program": "our DFT code", "energy_above_hull_meV_per_atom": 0, "magnetic_order": "none"}, "notes_on_the_results": {"notes": ["The remaining notes are on the crystal's structure and ground state.", "The crystal's relaxation began in space group P2_1/m with 38 atoms in the primitive cell, and ended within 0.03 Å of the higher symmetry of space group Cmcm.", "The ground state's band edges weren't searched for again with spin–orbit coupling, so its gap with that may be too wide."]}, "run_times": {"this_property": ["Our DFT code, r²SCAN+rVV10 single point with density of states (38 atoms, 75 k-points, 400-point k-mesh for the density of states): 3.1 min on 16 vCPUs (AMD EPYC)."]}}